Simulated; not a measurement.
{"formula": "InCrSe3", "space_group": "Pnma", "property": "dielectric response", "method": {"name": "r²SCAN+rVV10 finite displacements for the vibrations and the Born charges, by forces and Berry phases, and PBEsol+U (U = 2.8 eV on Cr) perturbation theory for the electronic permittivity, at 0 K, in its magnetic order", "program": "dft", "known_error": "In our tests on magnetic insulators, nearly all with a U, PBEsol's electronic permittivity on its own structures was typically 17% above the measured one (17 crystals, whose mean errors ran from 5 to 40%), and in CrN, where it stood in as it does here, both permittivities were about 35% above those of one measured film."}, "notes": ["The indices and the reflectance, at normal incidence, hold well below the gap and above the vibrations, and the polarisability is by Clausius and Mossotti's relation. A single permittivity is a mean over directions, and the single index and the reflectance follow from the mean electronic permittivity. The principal indices are listed lowest first, and the birefringence is their spread.", "Tensors have x along a and y in the plane of a and b, and a Born tensor is that of the atom at its site's listed position, with a row for each direction of the field. An element's sites are numbered in the structure's order.", "The listed frequencies are harmonic, at Γ and transverse, with each degenerate set given once. Stability away from Γ wasn't calculated.", "The remaining notes are on the crystal's structure and ground state.", "Without a U, the gap in r²SCAN+rVV10 of a compound with moments on an open d shell can be several times too narrow.", "r²SCAN+rVV10 can choose the wrong magnetic order, or give one to a crystal that really has none."], "caution": "Some of these results are doubtful; see the notes after them.", "values": {"static_permittivity": 11.7, "electronic_permittivity": 9.02, "ionic_permittivity": 2.68, "refractive_index": 3.0, "principal_refractive_indices": [2.873, 2.901, 3.226], "birefringence": 0.353, "reflectance_below_the_gap": 0.25, "electronic_polarisability_Å3_per_formula_unit": 22.5, "static_permittivity_tensor": [[10.1, 0, 0], [0, 14.1, 0], [0, 0, 10.9]], "electronic_permittivity_tensor": [[8.25, 0, 0], [0, 10.4, 0], [0, 0, 8.41]], "born_charges_e": [{"site": "In", "mean": 2.62, "tensor": [[2.61, 0, -1.59], [0, 2.74, 0], [-1.59, 0, 2.52]]}, {"site": "Cr", "mean": 1.79, "tensor": [[0.86, 0, 0.58], [0, 2.94, 0], [0.59, 0, 1.57]]}, {"site": "Se1", "mean": -1.4, "tensor": [[-1.1, 0, 0.41], [0, -2.02, 0], [0.37, 0, -1.07]]}, {"site": "Se2", "mean": -1.53, "tensor": [[-0.95, 0, -0.7], [0, -2.08, 0], [-0.38, 0, -1.57]]}, {"site": "Se3", "mean": -1.49, "tensor": [[-1.43, 0, 0.36], [0, -1.59, 0], [0.45, 0, -1.45]]}], "infrared_active_frequencies_cm-1": [42, 47, 72, 77, 82, 115, 116, 134, 150, 152, 186, 188, 200, 206, 206, 233, 235, 240, 265, 265, 275, 277], "permittivity_that_each_adds": [0.0, 0.0, 0.36, 0.04, 0.06, 0.44, 0.15, 0.07, 0.01, 0.14, 0.02, 0.0, 0.0, 0.22, 0.01, 0.19, 0.2, 0.6, 0.02, 0.06, 0.05, 0.05], "other_optical_frequencies_cm-1": [21, 29, 41, 42, 45, 63, 72, 77, 86, 87, 100, 105, 121, 127, 136, 138, 140, 147, 153, 195, 200, 205, 205, 205, 206, 206, 229, 230, 241, 244, 248, 252, 256, 261, 268], "highest_polar_longitudinal_frequency_cm-1": 280}, "structure": {"cell": {"a": 10.581, "b": 3.862, "c": 12.696}, "sites": [["In", "4c", 0.2238, 0.25, 0.1985], ["Cr", "4c", 0.4099, 0.25, 0.8911], ["Se", "4c", 0.2514, 0.25, 0.4004], ["Se", "4c", 0.4359, 0.25, 0.6861], ["Se", "4c", 0.4304, 0.25, 0.0911]], "relaxed_in": "r²SCAN+rVV10", "starting_structure": "a calculated one from the Alexandria database"}, "ground_state": {"method": "r²SCAN+rVV10", "program": "dft", "energy_above_hull_meV_per_atom": 31, "magnetic_order": "antiferromagnetic"}, "notes_on_the_results": {"notes": ["Perturbation theory here doesn't take r²SCAN with spin, so the electronic permittivity is PBEsol+U's, on the same structure. HSE06 gave no electronic permittivity. The response to a field didn't converge with the k-points of our usual mesh, and no finer one was run. So PBEsol stood in for HSE06, with a U of 2.8 eV on Cr. In our tests PBEsol+U's value was 8 to 34% above HSE06's in seven magnets, and 81% in one with a narrow gap, so it doesn't compare well with another crystal's in HSE06.", "Of the 2.68 that the ions add to the mean permittivity, 0.60 comes from the vibration at 240 cm⁻¹ (kinetic energy 75% Cr and 24% Se), 0.44 from that at 115 cm⁻¹ (68% Se and 30% In) and 0.36 from that at 72 cm⁻¹ (52% Se and 38% In). The polar vibrations' mean frequency, weighted by what each adds and taken over inverse squares, is 127 cm⁻¹.", "The lowest optical vibration's kinetic energy is 49% Se and 46% In, and the highest one's 56% Cr and 36% Se.", "With so narrow a gap the electronic permittivity can be far off.", "The structure's symmetry forbids piezoelectricity.", "For comparison, the crystal was relaxed again and calculated wholly in PBEsol, with a U of 2.8 eV on Cr, without dispersion forces. Its volume there is 1.4% larger. Its gap on the k-mesh is then 0.86 eV. That gives a mean electronic permittivity of 8.90 and a static one of 11.3, with the lowest vibration at 18 cm⁻¹. That relaxation, and any run in PBEsol with phonons or Berry phases, count in this record's times, but not in its values.", "A separate calculation in HSE06, on the structure that is given, and free to go on to a finer k-mesh, gave a mean electronic permittivity of 7.23."]}, "run_times": {"this_property": ["r²SCAN+rVV10 finite-difference Γ-point phonons with their ground state (20 atoms, 60 k-points, spin-polarised): 30 min on 16 vCPUs (Intel Xeon).", "r²SCAN+rVV10 single point with Berry-phase polarisation, 21 runs (20 atoms, 120 k-points, spin-polarised): 50 s to 3.2 min each on 16 vCPUs (Intel Xeon), summing to 42 min.", "HSE06 single point (20 atoms, 20 k-points, spin-polarised): 1.8 min on 16 vCPUs (Intel Xeon).", "HSE06 DFPT permittivity and Born charges with their ground state (20 atoms, 20 k-points, spin-polarised): 2.0 h on 32 vCPUs (Intel Xeon).", "PBEsol+U single point (20 atoms, 20 k-points, spin-polarised): 22 s on 4 vCPUs (AMD EPYC).", "PBEsol+U single point, 3 runs (20 atoms, spin-polarised): from 18 s to 25 s (both of those: 84 k-points) on 16 vCPUs, summing to 67 s.", "PBEsol+U single point with band energies, 8 runs (20 atoms, 84 k-points, spin-polarised): from 25 s (bands at 6 k-points) to 89 s (bands at 97 k-points) on 16 vCPUs, summing to 7.5 min.", "PBEsol+U DFPT permittivity and Born charges with their ground state (20 atoms, 60 k-points, further k-points of its own for the field's response, spin-polarised): 18 min on 16 vCPUs (Intel Xeon).", "PBEsol+U relaxation (20 atoms, 40 k-points, spin-polarised, 5 steps): 33 s on 16 vCPUs (AMD EPYC).", "PBEsol+U DFPT Γ-point phonons, permittivity and Born charges with their ground state (20 atoms, 48 k-points, further k-points of its own for the field's response, spin-polarised): 12 min on 16 vCPUs (Intel Xeon).", "Together these used 94 vCPU-hours."]}}